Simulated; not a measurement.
{"formula": "La3Pd4Ge2", "space_group": "C2/m", "property": "orbital make-up of the electronic states", "method": {"name": "r²SCAN, with Löwdin's projections of the states", "program": "our DFT code", "known_error": "In our tests on 61 crystals, our DFT code and VASP agreed within 0.05 eV on a centre and 1 point on a share nine times in ten, but another choice of orbitals often changes a share by 10 to 60% of itself, and typically moves a centre by 0.1 eV, or by 0.3 for an early metal's d and 0.7 for a metal's p."}, "notes": ["Our DFT code projects the states on free atoms' orbitals, made orthogonal by Löwdin's method, and our own script averages over energy, so counts and shares are approximate.", "A shell's centre is the mean energy of the middle 80% of its filled states, over all its element's atoms, and its marks are the means around their 10% and 90% points. Its count includes its share of the bonds, so a formally empty shell has one too.", "Energies are from the Fermi level, and states are counted down to −12 eV, or −17 for La 5d, Ge 4s and Ge 4p. A shell may have gaps between its marks, so its centre is a mean and needn't be a level. Weight in a distant band can pull a mark far out, and the centre too.", "Densities of states are of both spins, and are converged to about 5%, except beside narrow peaks and in dips. Those at the Fermi level are averaged over about 0.1 eV, so beside a steep edge they take in its tail.", "The rest of the states lies in shells that aren't named, such as most elements' outer s, or in no orbital, as between the atoms. Most metals' empty p shells aren't projected on, so their neighbours' counts and shares take in part of that weight.", "The d shell of La is wide enough to take in part of the neighbours' states, so its weight in the filled states and at the Fermi level can be too high.", "The f shell of La is empty in the free atom, so its count is mixed in from other states, and its weight in the filled states and at the Fermi level depends much on the projection."], "values": {"filled_shells": {"La 5d": {"electrons_per_atom": 1.9, "centre_eV": -2.29, "lower_mark_eV": -5.7, "upper_mark_eV": -0.3}, "La 4f": {"electrons_per_atom": 0.2, "centre_eV": -1.77, "lower_mark_eV": -4.0, "upper_mark_eV": -0.2}, "Pd 4d": {"electrons_per_atom": 9.3, "centre_eV": -3.13, "lower_mark_eV": -4.2, "upper_mark_eV": -1.8}, "Ge 4s": {"electrons_per_atom": 1.4, "centre_eV": -8.59, "lower_mark_eV": -9.1, "upper_mark_eV": -4.2}, "Ge 4p": {"electrons_per_atom": 2.9, "centre_eV": -2.34, "lower_mark_eV": -4.5, "upper_mark_eV": -0.3}}, "states_at_the_fermi_level_per_eV_per_atom": 0.68, "mean_states_per_eV_per_atom_in_ranges_from_the_fermi_level": {"−1.5 to 0 eV": 0.63, "−0.3 to 0 eV": 0.76, "0 to 0.3 eV": 0.6, "0 to 1.5 eV": 0.69}, "shares_at_the_fermi_level_percent": {"Ge 4p": 33, "La 5d": 29, "Pd 4d": 19, "La 4f": 5, "Ge 4s": 1, "the rest": 12}, "states_at_the_fermi_level_per_eV_per_atom_of_its_element": {"La 5d": 0.59, "La 4f": 0.1, "Pd 4d": 0.29, "Ge 4s": 0.04, "Ge 4p": 1.02}}, "structure": {"cell": {"a": 11.195, "b": 4.39, "c": 8.7, "beta": 105.08}, "sites": [["La", "2a", 0, 0, 0], ["La", "4i", 0.3298, 0, 0.3295], ["Pd", "4i", 0.056, 0, 0.3811], ["Pd", "4i", 0.2832, 0, 0.93], ["Ge", "4i", 0.3955, 0, 0.716]], "relaxed_in": "r²SCAN", "starting_structure": "a calculated one from the Alexandria database"}, "ground_state": {"method": "r²SCAN", "program": "our DFT code", "energy_above_hull_meV_per_atom": 54, "magnetic_order": "none"}, "notes_on_the_results": {"notes": ["Within 1.5 eV of the Fermi level the density of states, per eV and atom and averaged over about 0.1 eV, is highest (1.08) at +1.30 eV. Within 1.5 eV of the Fermi level it is lowest (0.38) at −1.05 eV."]}, "run_times": {"this_property": ["Our DFT code, r²SCAN single point with density of states (9 atoms, 405 k-points, 2,048-point k-mesh for the density of states): 55 s on 16 vCPUs (AMD EPYC)."]}}